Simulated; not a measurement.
{"formula": "Pd3Sn2Ge", "space_group": "P2_1/m", "property": "plasma frequency and Fermi velocity", "method": {"name": "r²SCAN", "program": "The DFT code and BoltzTraP2 26.3.1", "known_error": "In our tests on 28 metals, its plasma frequencies missed the measured ones by 13% in the median and were mostly too high, most of all in the magnets Fe and FeSn, at 1.7 and 2.6 times the measured."}, "notes": ["BoltzTraP2 interpolated the bands from 1900 irreducible k-points. The sums over the Fermi surface are at 300 K, without spin–orbit coupling. The plasma frequency is Drude's, unscreened. All electrons are taken to have one mean free path λ, which isn't calculated. Correlations that make electrons heavier are left out."], "structure": {"cell": {"a": 6.422, "b": 3.59, "c": 9.811, "beta": 102.46}, "sites": [["Pd", "2e", 0.0844, 0.25, 0.1929], ["Pd", "2e", 0.2779, 0.25, 0.8199], ["Pd", "2e", 0.2938, 0.25, 0.5022], ["Sn", "2e", 0.5115, 0.25, 0.2985], ["Sn", "2e", 0.7299, 0.25, 0.9657], ["Ge", "2e", 0.9617, 0.25, 0.6183]], "relaxed_in": "r²SCAN", "starting_structure": "a calculated one from the Alexandria database"}, "values": {"plasma_frequency_eV": 4.74, "rms_fermi_velocity_1e5_m_per_s": 7.19, "resistivity_times_mean_free_path_1e-16_ohm_m2": 16.4, "lowest_plasma_frequency_eV": 3.28, "highest_plasma_frequency_eV": 5.76, "resistivity_times_mean_free_path_along_best_axis_1e-16_ohm_m2": 11.4, "resistivity_times_mean_free_path_along_worst_axis_1e-16_ohm_m2": 31.7}, "ground_state": {"method": "r²SCAN", "program": "dft", "energy_above_hull_meV_per_atom": 63, "magnetic_order": "none"}, "notes_on_the_results": {"notes": ["The plasma frequency is 5.76 eV at 10° from the normal to the ab plane, 4.85 along b and 3.28 at 10° from a, with a root mean square of 4.74. On their own k-mesh, these sums have 0.31 states per eV and atom at the Fermi level.", "The resistivity times λ is 11.4 × 10⁻¹⁶ Ω m² at 11° from the normal to the ab plane, 15.5 along b and 31.7 at 11° from a, with a harmonic mean of 16.4."]}, "run_times": {"this_property": ["r²SCAN single point with band energies, 8 runs (12 atoms, 192 k-points): from 8 s (bands at 104 k-points) to 91 s (bands at 320 k-points) on 16 vCPUs, summing to 5.4 min.", "BoltzTraP2, band interpolation and Boltzmann transport, 4 runs (12 atoms, 7 bands): from 9 s (104 irreducible k-points) to 26 s (1,900 irreducible k-points) on 4 vCPUs (AMD EPYC), summing to 53 s.", "Together these used 90 vCPU-minutes."]}}